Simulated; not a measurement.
{"subject": "A step of wet etching: the Y–O bond of YCl₂(H₂O)–OY(OH)₂(H₂O), attacked in water by HF₂⁻, with 3 further water molecules", "context": "The cluster is a free molecule that stands for one site of Y₂O₃, with no lattice to hold it. A metal starts with at most four neighbours here, fewer than it has in many solids, and so may react far more easily than its film. Its levels include its uptake of water, which is taken to be fast, so they aren't like for like with a nonmetal's. It can take up only the case's own few waters, which it shares with any second metal, so it may still have too few. The etchant is met in buffered and dilute HF. Clusters and etchants are crossed systematically, so this needn't be a workable etch, and one step's rate isn't a film's etch rate.", "cluster_smiles": "[OH][Y]([OH])(<-[OH2])[O:2][Y:1](<-[OH2])([Cl])[Cl]", "etchant_smiles": "[F-:3].F", "numbered_atoms": "1 is the centre, 2 leaves it, and 3 or an atom like it attacks. Protons on N, O, S and halogens are free to move, so the names are of the starting forms.", "total_charge": -1, "method": {"search": "A learned potential (OrbMol-v2), with a correction for the solvent that we fitted to DFT, searched at random for the complexes, intermediates and saddles, with protons passing directly or by way of the other molecules. It kept only paths on which the named etchant breaks the named bond, though a water may bind the centre too, and which leave the cluster's other bonds whole. So an attack by another of the molecules, on another bond or on a capping group may be faster. It also left out structures with a further bridge to a metal, which can be much lower. Most of that search ran on a quicker network that we taught to copy the potential, which then refined the lowest. A second search tried more of the waters on each metal, and other ways of sharing them and their protons, at the minima and saddles of the likelier paths, and a third did so again at those that then seemed to decide the barrier. DFT converged those that seemed clearly lower, and ωB97M-V chose among them. B3LYP-D4 binds each of a metal's ligands about 10 kJ/mol more weakly than ωB97M-V. That, and its liking for H₃O⁺, were then allowed for in choosing those forms, the paths and the side wells. All structures are closed shells, so no path by way of radicals, or of the solid's own electrons and holes, was searched.", "structures_and_vibrations": "B3LYP-D4 in PySCF, in a C-PCM continuum of water with SMD's radii (but at least 2 Å for metals), then converged the lowest candidates, followed each saddle downhill to both its ends by relaxations in short steps, and gave the vibrations, by differences of its forces. Its basis is def2-SVP on H to F, and def2-TZVP on heavier atoms without the main groups' f functions, with diffuse functions on N, chalcogens and halogens. Every structure, vibration and energy here is from DFT or beyond. ", "energies": "Final energies are single points by PySCF, in the def2-TZVPD basis with density fitting, in SMD's continuum of water at 25 °C, with SMD18's radii for Br and I and at least 2 Å for each metal. Elements past Kr have def2's scalar-relativistic core potentials, and there is no other relativity, no spin–orbit coupling and no counterpoise correction. The second continuum is C-PCM, with 1.2 times the van der Waals radii (1.32 Å for H, and at least 2.4 Å for metals) and no surface tensions. The values in a vacuum are on the same structures. There most ions with two or more negative charges don't bind their last electrons, which only the basis holds in. CCSD(T) is a composite estimate of its basis limit in a vacuum, with ωB97M-V's solvation energy added: Hartree–Fock in quadruple zeta, MP2's correlation extrapolated from triple and quadruple zeta (both by PySCF), and Psi4's DLPNO-CCSD(T) less its local MP2 in triple zeta, with its normal cut-offs, but for a tight one on pairs and looser ones on triples. The bases are jun-cc-pV(n+d)Z for H, B to F and Al to Cl, cc-pwCVnZ for the d block, and aug-cc-pwCVnZ less its highest diffuse shell for the heavier p block, with core potentials from Cu on. The d block's outer cores and the heavier p block's d shells are correlated, and other cores are frozen. On 14 small reactions of ours, the local approximation was 0.014 eV (0.6% of their mean size) from canonical CCSD(T) on average, and at most 0.04 eV (3%), and bound every complex a little too weakly.", "charges_and_bond_orders": "Charges, Wiberg's bond orders (both in intrinsic atomic orbitals) and frontier levels are ωB97M-V's in SMD. Atoms are numbered by their lines in that point's own structure, and angles are in degrees.", "free_energies": "A free energy adds to each method's energy the zero-point and thermal terms of a rigid rotor and harmonic oscillator, with Grimme's free-rotor entropy for soft modes, at 1 mol/L. Each state is the lowest arrangement that was found for it, with no symmetry number or entropy of conformers, so values are for one bond. Changes of conformer and of hydrogen bonds, the moves of protons away from an intermediate's centre or within the reactants' and products' complexes, and a metal's uptake of water are all taken to be fast.", "barriers_and_rates": "The barrier is the largest rise in free energy along the path, from the separate reactants, their complex, or any intermediate that is reached before that rise's top. B3LYP-D4, with estimated thermal terms, judges which minima off the path are so reached. But where such a minimum seemed deep enough to raise the barrier, and its way in lay within about 30 kJ/mol of that top, ωB97M-V at 25 °C settles it for all methods. Every method's barrier is along the path that is lowest by ωB97M-V, which needn't be its own lowest. Rates are Eyring's, with no tunnelling or recrossing. The continuum is that of pure water at 25 °C at every temperature, which is a rough stand-in for a hot or concentrated bath, and its own entropy is counted in the energy. Bringing molecules together costs a gas's entropy here, so a barrier from the separate reactants probably grows too fast with temperature, by roughly 15 kJ/mol in 100 K, and these rates give no reliable activation energy."}, "known_errors": "These calculations missed their check against measurements, in every method. On 31 measured rates of molecules in water, ωB97M-V's barriers are 13 kJ/mol (17%) off on average, which is over a hundredfold in rate. It orders 49 of 53 clearly different pairs of molecules' rates rightly, but its differences are about as far off as the measured ones are large. Against 19 etch rates of Si, Ge and their compounds, each taken as one site's barrier, it's 27 kJ/mol (30%) off, and orders only 16 of 21 clear pairs rightly, so it doesn't predict selectivities. Its 22 activation energies are 30 kJ/mol (51%) too low on average. No molecule tested an oxidation, fluoride's attack on Si, or any bond of Si or Ge but Si–O, and nothing tested HfO₂, ZrO₂, a low-k film or any III–V compound but AlN. For metals, ωB97M-V's barriers are 15 kJ/mol (29%) too low on average for eight exchanges on dissolved Al and Ga. Against nine etch rates of metals' oxides they are 44 (54%) too low, and order only 8 of 14 clear pairs rightly. In our own tests, three new searches in place of the one, with an earlier and less thorough way of following them up, moved 102 barriers by 4 kJ/mol (6%) on average, 13 of them by over 10, and by at most 26. Converging and vibrating the structures again in a triple-zeta basis on every atom moved 21 smaller cases' barriers by 1.2 kJ/mol (1.4%) on average, and by at most 4. The forces leave out the grid's response. Adding it, on a finer grid, moved 34 structures' free energies by 0.3 kJ/mol on average (0.4% of a typical barrier), and by at most 3.", "separate_reactants": {"about": "The zero of every level is the cluster alone at 1 mol/L, and the etchant together with its waters at 1 mol/L, each in the continuum. The cluster's form has OH(Y) and OH(Y)(Y) in place of the named form's O(Y)(Y) and OH₂(Y), since none was found that is clearly lower by ωB97M-V. Its metal has taken up no more water there, so the other levels include any that it then binds. The etchant's waters are arranged as in a further search, for forms with fewer hydrogen bonds, whose softer vibrations lower the free energy. ", "cluster": {"centre": "Y6", "centre's_charge": 1.39, "centre's_neighbours": [{"atoms": "Y6–O5", "group": "OH(Y), which leaves", "length_ang": 2.193, "bond_order": 0.54, "charge": -0.82, "hydrogen_bonds_accepted": 0}, {"atoms": "Y6–O7", "group": "OH", "length_ang": 2.129, "bond_order": 0.68, "charge": -0.86, "hydrogen_bonds_accepted": 1, "angle_from_the_leaving_atom": 101}, {"atoms": "Y6–Cl8", "group": "Cl", "length_ang": 2.582, "bond_order": 0.76, "charge": -0.55, "hydrogen_bonds_accepted": 0, "angle_from_the_leaving_atom": 110}, {"atoms": "Y6–Cl9", "group": "Cl", "length_ang": 2.589, "bond_order": 0.76, "charge": -0.55, "hydrogen_bonds_accepted": 0, "angle_from_the_leaving_atom": 115}], "highest_filled_eV": -10.327, "lowest_empty_eV": 0.377}, "etchant_with_its_waters": {"molecules": "HF₂⁻ + 3 H₂O", "highest_filled_eV": -11.33, "imaginary_modes_counted_as_real_per_cm": ["52i"]}}, "mechanism": "binding first: the metal takes a new group, beside its waters or in place of one, and the bond breaks afterwards", "lowest_path_found": [{"point": "the reactants' complex", "molecules": "Y₂H₁₃O₈Cl₂⁺ + 2 F⁻", "free_energy_at_25_C_kJ_per_mol": {"ωB97M-V": -103.0, "PBE0-D3(BJ)": -88.6, "r²SCAN-D4": -105.0, "LC-ωPBE-D3(BJ)": -96.9, "ωB97M-V in C-PCM": -167.4}, "energy_without_thermal_terms_by_ωB97M-V_kJ_per_mol": -195.3, "centre": "Y6", "centre's_charge": 1.23, "centre's_neighbours": [{"atoms": "Y6–O5", "group": "OH(Y), which leaves", "length_ang": 2.247, "bond_order": 0.47, "charge": -0.83, "hydrogen_bonds_accepted": 0}, {"atoms": "Y6–O4", "group": "OH₂", "length_ang": 2.301, "bond_order": 0.41, "charge": -0.73, "hydrogen_bonds_accepted": 0, "angle_from_the_leaving_atom": 90}, {"atoms": "Y6–Cl8", "group": "Cl", "length_ang": 2.644, "bond_order": 0.68, "charge": -0.59, "hydrogen_bonds_accepted": 0, "angle_from_the_leaving_atom": 88}, {"atoms": "Y6–Cl9", "group": "Cl", "length_ang": 2.668, "bond_order": 0.65, "charge": -0.6, "hydrogen_bonds_accepted": 0, "angle_from_the_leaving_atom": 177}, {"atoms": "Y6–O12", "group": "OH₂", "length_ang": 2.362, "bond_order": 0.34, "charge": -0.73, "hydrogen_bonds_accepted": 0, "angle_from_the_leaving_atom": 90}, {"atoms": "Y6–O14", "group": "OH₂", "length_ang": 2.35, "bond_order": 0.34, "charge": -0.75, "hydrogen_bonds_accepted": 0, "angle_from_the_leaving_atom": 87}]}, {"point": "saddle 1", "what": "Between the two ends of its descents, Y6–F10 forms.", "unstable_mode_per_cm": "119i", "that_mode_mostly_changes": ["Y6–F10"], "free_energy_at_25_C_kJ_per_mol": {"ωB97M-V": -83.2, "PBE0-D3(BJ)": -63.1, "r²SCAN-D4": -86.0, "LC-ωPBE-D3(BJ)": -72.9, "ωB97M-V in C-PCM": -144.1}, "energy_without_thermal_terms_by_ωB97M-V_kJ_per_mol": -191.6, "centre": "Y6", "centre's_charge": 1.24, "centre's_neighbours": [{"atoms": "Y6–O5", "group": "OH(Y), which leaves", "length_ang": 2.251, "bond_order": 0.45, "charge": -0.84, "hydrogen_bonds_accepted": 0}, {"atoms": "Y6–O7", "group": "OH₂", "length_ang": 2.383, "bond_order": 0.34, "charge": -0.73, "hydrogen_bonds_accepted": 0, "angle_from_the_leaving_atom": 85}, {"atoms": "Y6–Cl8", "group": "Cl", "length_ang": 2.652, "bond_order": 0.68, "charge": -0.58, "hydrogen_bonds_accepted": 0, "angle_from_the_leaving_atom": 89}, {"atoms": "Y6–Cl9", "group": "Cl", "length_ang": 2.669, "bond_order": 0.65, "charge": -0.6, "hydrogen_bonds_accepted": 0, "angle_from_the_leaving_atom": 175}, {"atoms": "Y6–F10", "group": "F", "length_ang": 3.014, "bond_order": 0.12, "charge": -0.7, "hydrogen_bonds_accepted": 2, "angle_from_the_leaving_atom": 72}, {"atoms": "Y6–O12", "group": "OH₂", "length_ang": 2.387, "bond_order": 0.32, "charge": -0.75, "hydrogen_bonds_accepted": 0, "angle_from_the_leaving_atom": 85}, {"atoms": "Y6–O14", "group": "OH₂", "length_ang": 2.378, "bond_order": 0.32, "charge": -0.76, "hydrogen_bonds_accepted": 0, "angle_from_the_leaving_atom": 95}]}, {"point": "intermediate 1", "what": "an intermediate with the bond whole, and a new group other than water on the metal", "molecules": "Y₂H₁₃O₈Cl₂F + F⁻", "free_energy_at_25_C_kJ_per_mol": {"ωB97M-V": -138.1, "PBE0-D3(BJ)": -109.6, "r²SCAN-D4": -133.4, "LC-ωPBE-D3(BJ)": -124.9, "ωB97M-V in C-PCM": -220.4}, "energy_without_thermal_terms_by_ωB97M-V_kJ_per_mol": -236.7, "centre": "Y6", "centre's_charge": 1.2, "centre's_neighbours": [{"atoms": "Y6–O5", "group": "OH(Y), which leaves", "length_ang": 2.27, "bond_order": 0.44, "charge": -0.82, "hydrogen_bonds_accepted": 0}, {"atoms": "Y6–O7", "group": "OH₂", "length_ang": 2.419, "bond_order": 0.3, "charge": -0.75, "hydrogen_bonds_accepted": 0, "angle_from_the_leaving_atom": 84}, {"atoms": "Y6–Cl8", "group": "Cl", "length_ang": 2.701, "bond_order": 0.6, "charge": -0.63, "hydrogen_bonds_accepted": 0, "angle_from_the_leaving_atom": 165}, {"atoms": "Y6–Cl9", "group": "Cl", "length_ang": 2.722, "bond_order": 0.58, "charge": -0.64, "hydrogen_bonds_accepted": 0, "angle_from_the_leaving_atom": 87}, {"atoms": "Y6–F10", "group": "F", "length_ang": 2.123, "bond_order": 0.59, "charge": -0.66, "hydrogen_bonds_accepted": 0, "angle_from_the_leaving_atom": 100}, {"atoms": "Y6–O12", "group": "OH", "length_ang": 2.258, "bond_order": 0.46, "charge": -0.87, "hydrogen_bonds_accepted": 2, "angle_from_the_leaving_atom": 87}]}, {"point": "saddle 2", "what": "Between the two ends of its descents, Y6–F10 forms.", "unstable_mode_per_cm": "107i", "that_mode_mostly_changes": ["Y6–F10"], "free_energy_at_25_C_kJ_per_mol": {"ωB97M-V": -118.3, "PBE0-D3(BJ)": -87.7, "r²SCAN-D4": -116.0, "LC-ωPBE-D3(BJ)": -102.7, "ωB97M-V in C-PCM": -198.0}, "energy_without_thermal_terms_by_ωB97M-V_kJ_per_mol": -216.3, "centre": "Y6", "centre's_charge": 1.22, "centre's_neighbours": [{"atoms": "Y6–O5", "group": "OH(Y), which leaves", "length_ang": 2.261, "bond_order": 0.45, "charge": -0.83, "hydrogen_bonds_accepted": 0}, {"atoms": "Y6–O4", "group": "OH₂", "length_ang": 2.409, "bond_order": 0.3, "charge": -0.75, "hydrogen_bonds_accepted": 0, "angle_from_the_leaving_atom": 117}, {"atoms": "Y6–Cl8", "group": "Cl", "length_ang": 2.69, "bond_order": 0.62, "charge": -0.62, "hydrogen_bonds_accepted": 0, "angle_from_the_leaving_atom": 155}, {"atoms": "Y6–Cl9", "group": "Cl", "length_ang": 2.69, "bond_order": 0.61, "charge": -0.63, "hydrogen_bonds_accepted": 0, "angle_from_the_leaving_atom": 88}, {"atoms": "Y6–F10", "group": "F", "length_ang": 3.031, "bond_order": 0.1, "charge": -0.7, "hydrogen_bonds_accepted": 2, "angle_from_the_leaving_atom": 66}, {"atoms": "Y6–F11", "group": "F", "length_ang": 2.157, "bond_order": 0.48, "charge": -0.61, "hydrogen_bonds_accepted": 1, "angle_from_the_leaving_atom": 97}, {"atoms": "Y6–O14", "group": "OH₂", "length_ang": 2.35, "bond_order": 0.37, "charge": -0.73, "hydrogen_bonds_accepted": 0, "angle_from_the_leaving_atom": 76}]}, {"point": "intermediate 2", "what": "an intermediate with the bond whole, and a new group other than water on the metal", "molecules": "Y₂H₁₁O₇Cl₂F₂⁻ + H₂O", "free_energy_at_25_C_kJ_per_mol": {"ωB97M-V": -163.1, "PBE0-D3(BJ)": -133.5, "r²SCAN-D4": -158.5, "LC-ωPBE-D3(BJ)": -148.2, "ωB97M-V in C-PCM": -247.7}, "energy_without_thermal_terms_by_ωB97M-V_kJ_per_mol": -253.5, "centre": "Y6", "centre's_charge": 1.2, "centre's_neighbours": [{"atoms": "Y6–O5", "group": "OH(Y), which leaves", "length_ang": 2.263, "bond_order": 0.45, "charge": -0.84, "hydrogen_bonds_accepted": 0}, {"atoms": "Y6–O7", "group": "OH₂", "length_ang": 2.374, "bond_order": 0.32, "charge": -0.75, "hydrogen_bonds_accepted": 0, "angle_from_the_leaving_atom": 89}, {"atoms": "Y6–Cl8", "group": "Cl", "length_ang": 2.675, "bond_order": 0.64, "charge": -0.61, "hydrogen_bonds_accepted": 0, "angle_from_the_leaving_atom": 91}, {"atoms": "Y6–Cl9", "group": "Cl", "length_ang": 2.7, "bond_order": 0.61, "charge": -0.63, "hydrogen_bonds_accepted": 0, "angle_from_the_leaving_atom": 176}, {"atoms": "Y6–F10", "group": "F", "length_ang": 2.172, "bond_order": 0.48, "charge": -0.64, "hydrogen_bonds_accepted": 1, "angle_from_the_leaving_atom": 87}, {"atoms": "Y6–F11", "group": "F", "length_ang": 2.182, "bond_order": 0.47, "charge": -0.62, "hydrogen_bonds_accepted": 1, "angle_from_the_leaving_atom": 86}]}, {"point": "saddle 3", "what": "Between the two ends of its descents, H20 moves from O12 to O5 and H26 moves from O13 to O12.", "unstable_mode_per_cm": "1153i", "that_mode_mostly_changes": ["O13–H26", "O12–H26", "O12–H20", "O5–H20"], "free_energy_at_25_C_kJ_per_mol": {"ωB97M-V": -123.5, "PBE0-D3(BJ)": -107.6, "r²SCAN-D4": -134.6, "LC-ωPBE-D3(BJ)": -117.3, "ωB97M-V in C-PCM": -196.7}, "energy_without_thermal_terms_by_ωB97M-V_kJ_per_mol": -200.1, "centre": "Y6", "centre's_charge": 1.24, "centre's_neighbours": [{"atoms": "Y6–O5", "group": "OH₂(Y), which leaves", "length_ang": 2.428, "bond_order": 0.27, "charge": -0.75, "hydrogen_bonds_accepted": 0}, {"atoms": "Y6–O7", "group": "OH₂", "length_ang": 2.35, "bond_order": 0.34, "charge": -0.75, "hydrogen_bonds_accepted": 0, "angle_from_the_leaving_atom": 87}, {"atoms": "Y6–Cl8", "group": "Cl", "length_ang": 2.712, "bond_order": 0.56, "charge": -0.63, "hydrogen_bonds_accepted": 1, "angle_from_the_leaving_atom": 87}, {"atoms": "Y6–Cl9", "group": "Cl", "length_ang": 2.67, "bond_order": 0.63, "charge": -0.61, "hydrogen_bonds_accepted": 0, "angle_from_the_leaving_atom": 82}, {"atoms": "Y6–F10", "group": "F", "length_ang": 2.108, "bond_order": 0.62, "charge": -0.64, "hydrogen_bonds_accepted": 0, "angle_from_the_leaving_atom": 178}, {"atoms": "Y6–F11", "group": "F", "length_ang": 2.157, "bond_order": 0.49, "charge": -0.61, "hydrogen_bonds_accepted": 1, "angle_from_the_leaving_atom": 85}], "other_changing_bonds": [{"atoms": "O5–H20", "length_ang": 1.171, "bond_order": 0.45}, {"atoms": "O12–H20", "length_ang": 1.258, "bond_order": 0.38}, {"atoms": "O12–H26", "length_ang": 1.177, "bond_order": 0.46}, {"atoms": "O13–H26", "length_ang": 1.253, "bond_order": 0.39}]}, {"point": "intermediate 3", "what": "an intermediate with the bond whole, and a new group other than water on the metal", "molecules": "Y₂H₁₁O₇Cl₂F₂⁻ + H₂O", "free_energy_at_25_C_kJ_per_mol": {"ωB97M-V": -125.8, "PBE0-D3(BJ)": -103.8, "r²SCAN-D4": -127.2, "LC-ωPBE-D3(BJ)": -114.2, "ωB97M-V in C-PCM": -195.1}, "energy_without_thermal_terms_by_ωB97M-V_kJ_per_mol": -216.7, "centre": "Y6", "centre's_charge": 1.25, "centre's_neighbours": [{"atoms": "Y6–O5", "group": "OH₂(Y), which leaves", "length_ang": 2.505, "bond_order": 0.22, "charge": -0.68, "hydrogen_bonds_accepted": 0}, {"atoms": "Y6–O7", "group": "OH₂", "length_ang": 2.337, "bond_order": 0.35, "charge": -0.75, "hydrogen_bonds_accepted": 0, "angle_from_the_leaving_atom": 86}, {"atoms": "Y6–Cl8", "group": "Cl", "length_ang": 2.71, "bond_order": 0.56, "charge": -0.62, "hydrogen_bonds_accepted": 1, "angle_from_the_leaving_atom": 88}, {"atoms": "Y6–Cl9", "group": "Cl", "length_ang": 2.666, "bond_order": 0.64, "charge": -0.61, "hydrogen_bonds_accepted": 0, "angle_from_the_leaving_atom": 80}, {"atoms": "Y6–F10", "group": "F", "length_ang": 2.096, "bond_order": 0.64, "charge": -0.63, "hydrogen_bonds_accepted": 0, "angle_from_the_leaving_atom": 176}, {"atoms": "Y6–F11", "group": "F", "length_ang": 2.15, "bond_order": 0.5, "charge": -0.61, "hydrogen_bonds_accepted": 1, "angle_from_the_leaving_atom": 81}]}, {"point": "saddle 4", "what": "Between the two ends of its descents, Y6–O5 breaks.", "unstable_mode_per_cm": "96i", "that_mode_mostly_changes": ["O5–Y6"], "free_energy_at_25_C_kJ_per_mol": {"ωB97M-V": -110.8, "PBE0-D3(BJ)": -91.4, "r²SCAN-D4": -112.8, "LC-ωPBE-D3(BJ)": -100.1, "ωB97M-V in C-PCM": -185.0}, "energy_without_thermal_terms_by_ωB97M-V_kJ_per_mol": -198.8, "centre": "Y6", "centre's_charge": 1.3, "centre's_neighbours": [{"atoms": "Y6–O5", "group": "OH₂(Y), which leaves", "length_ang": 3.289, "bond_order": 0.06, "charge": -0.7, "hydrogen_bonds_accepted": 0}, {"atoms": "Y6–O7", "group": "OH", "length_ang": 2.204, "bond_order": 0.55, "charge": -0.89, "hydrogen_bonds_accepted": 1, "angle_from_the_leaving_atom": 85}, {"atoms": "Y6–Cl8", "group": "Cl", "length_ang": 2.711, "bond_order": 0.56, "charge": -0.62, "hydrogen_bonds_accepted": 1, "angle_from_the_leaving_atom": 82}, {"atoms": "Y6–Cl9", "group": "Cl", "length_ang": 2.729, "bond_order": 0.54, "charge": -0.61, "hydrogen_bonds_accepted": 1, "angle_from_the_leaving_atom": 62}, {"atoms": "Y6–F10", "group": "F", "length_ang": 2.084, "bond_order": 0.65, "charge": -0.62, "hydrogen_bonds_accepted": 0, "angle_from_the_leaving_atom": 167}, {"atoms": "Y6–F11", "group": "F", "length_ang": 2.157, "bond_order": 0.49, "charge": -0.61, "hydrogen_bonds_accepted": 1, "angle_from_the_leaving_atom": 81}], "other_imaginary_modes_counted_as_real_per_cm": ["23i"]}, {"point": "the products' complex", "molecules": "YH₉O₆ + YH₄O₂Cl₂F₂⁻", "free_energy_at_25_C_kJ_per_mol": {"ωB97M-V": -134.6, "PBE0-D3(BJ)": -104.2, "r²SCAN-D4": -130.6, "LC-ωPBE-D3(BJ)": -119.0, "ωB97M-V in C-PCM": -211.6}, "energy_without_thermal_terms_by_ωB97M-V_kJ_per_mol": -220.4, "centre": "Y6", "centre's_charge": 1.23, "centre's_neighbours": [{"atoms": "Y6–O5", "group": "OH(Y), which leaves", "length_ang": 3.858, "bond_order": 0, "charge": -0.85, "hydrogen_bonds_accepted": 2}, {"atoms": "Y6–O7", "group": "OH₂", "length_ang": 2.392, "bond_order": 0.3, "charge": -0.74, "hydrogen_bonds_accepted": 0}, {"atoms": "Y6–Cl8", "group": "Cl", "length_ang": 2.647, "bond_order": 0.67, "charge": -0.59, "hydrogen_bonds_accepted": 0}, {"atoms": "Y6–Cl9", "group": "Cl", "length_ang": 2.65, "bond_order": 0.67, "charge": -0.6, "hydrogen_bonds_accepted": 0}, {"atoms": "Y6–F10", "group": "F", "length_ang": 2.206, "bond_order": 0.42, "charge": -0.61, "hydrogen_bonds_accepted": 2}, {"atoms": "Y6–F11", "group": "F", "length_ang": 2.115, "bond_order": 0.59, "charge": -0.66, "hydrogen_bonds_accepted": 0}, {"atoms": "Y6–O12", "group": "OH₂", "length_ang": 2.398, "bond_order": 0.3, "charge": -0.74, "hydrogen_bonds_accepted": 0}]}], "barrier": {"at_25_C_kJ_per_mol": {"ωB97M-V": 52.2, "PBE0-D3(BJ)": 42.1, "r²SCAN-D4": 45.7, "LC-ωPBE-D3(BJ)": 48.1, "ωB97M-V in C-PCM": 62.7}, "range_over_the_methods_kJ_per_mol": 20.6, "that_range_as_percent_of_ωB97M-V's_barrier": 39, "by_ωB97M-V_it_runs": "from intermediate 2 to saddle 4", "its_parts_by_ωB97M-V_kJ_per_mol": {"energy_in_a_vacuum": 3.8, "the_continuum": 50.9, "zero_point_energy": -2.2, "thermal_enthalpy": -1.6, "minus_T_times_entropy": 1.4}, "the_same_rise_by_the_structures'_B3LYP-D4_kJ_per_mol": 44.8}, "rates": [{"celsius": 25, "barrier_by_ωB97M-V_kJ_per_mol": 52.2, "log10_of_the_rate_per_second_with_1_mol_per_L_of_etchant": {"ωB97M-V": 3.6, "PBE0-D3(BJ)": 5.4, "r²SCAN-D4": 4.8, "LC-ωPBE-D3(BJ)": 4.4, "ωB97M-V in C-PCM": 1.8}}, {"celsius": 80, "barrier_by_ωB97M-V_kJ_per_mol": 52.8, "log10_of_the_rate_per_second_with_1_mol_per_L_of_etchant": {"ωB97M-V": 5.1, "PBE0-D3(BJ)": 6.6, "r²SCAN-D4": 6.0, "LC-ωPBE-D3(BJ)": 5.7, "ωB97M-V in C-PCM": 3.5}}], "another_path": {"mechanism": "binding first: the metal takes a new group, beside its waters or in place of one, and the bond breaks afterwards", "points": ["the reactants' complex", "saddle 1", "intermediate 1", "saddle 2", "intermediate 2", {"point": "saddle 5", "what": "Between the two ends of its descents, Y6–O5 breaks.", "unstable_mode_per_cm": "90i", "that_mode_mostly_changes": ["O5–Y6"], "free_energy_at_25_C_kJ_per_mol": {"ωB97M-V": -108.9, "PBE0-D3(BJ)": -76.5, "r²SCAN-D4": -107.1, "LC-ωPBE-D3(BJ)": -92.7, "ωB97M-V in C-PCM": -187.9}, "energy_without_thermal_terms_by_ωB97M-V_kJ_per_mol": -204.6, "centre": "Y6", "centre's_charge": 1.22, "centre's_neighbours": [{"atoms": "Y6–O5", "group": "OH(Y), which leaves", "length_ang": 3.11, "bond_order": 0.1, "charge": -0.87, "hydrogen_bonds_accepted": 1}, {"atoms": "Y6–O7", "group": "OH₂", "length_ang": 2.409, "bond_order": 0.29, "charge": -0.77, "hydrogen_bonds_accepted": 0, "angle_from_the_leaving_atom": 51}, {"atoms": "Y6–Cl8", "group": "Cl", "length_ang": 2.71, "bond_order": 0.61, "charge": -0.62, "hydrogen_bonds_accepted": 0, "angle_from_the_leaving_atom": 141}, {"atoms": "Y6–Cl9", "group": "Cl", "length_ang": 2.682, "bond_order": 0.61, "charge": -0.63, "hydrogen_bonds_accepted": 0, "angle_from_the_leaving_atom": 87}, {"atoms": "Y6–F10", "group": "F", "length_ang": 2.114, "bond_order": 0.6, "charge": -0.65, "hydrogen_bonds_accepted": 0, "angle_from_the_leaving_atom": 134}, {"atoms": "Y6–F11", "group": "F", "length_ang": 2.188, "bond_order": 0.44, "charge": -0.6, "hydrogen_bonds_accepted": 2, "angle_from_the_leaving_atom": 81}, {"atoms": "Y6–O12", "group": "OH₂", "length_ang": 2.404, "bond_order": 0.31, "charge": -0.74, "hydrogen_bonds_accepted": 0, "angle_from_the_leaving_atom": 66}]}, "the products' complex"], "barrier_at_25_C_kJ_per_mol": {"ωB97M-V": 54.1, "PBE0-D3(BJ)": 57.0, "r²SCAN-D4": 51.3, "LC-ωPBE-D3(BJ)": 55.6, "ωB97M-V in C-PCM": 59.8}}, "net_reaction": {"about": "That bond's reaction with the neutral reagent, between separate molecules in the continuum with no explicit water, each at 1 mol/L but for water, which is pure. The form of [OH][Y]([OH])(<-[OH2])[O][Y](<-[OH2])([Cl])[Cl] that is used has OH(Y) and OH(Y)(Y) in place of the named form's O(Y)(Y) and OH₂(Y), since none was found that is clearly lower by ωB97M-V. Against eight measured equilibria, ωB97M-V's net reactions are 28 kJ/mol (109%) too favourable for the four in which HF replaces a borate's OH, and 6 (47%) off on average for the rest. Against the NBS tables (Wagman et al., J. Phys. Chem. Ref. Data 11, Suppl. 2, 1982), ωB97M-V in SMD hydrates a lone HF 14 kJ/mol (43%) too weakly, and a water 4 kJ/mol (16%) too strongly, which by itself makes the side with HF too high.", "smiles": "F + [OH][Y]([OH])(<-[OH2])[O][Y](<-[OH2])([Cl])[Cl] >> [OH2]->[Y]([F])([Cl])[Cl] + [OH][Y]([OH])([OH])<-[OH2]", "free_energy_at_25_C_kJ_per_mol": {"ωB97M-V": -24.8, "PBE0-D3(BJ)": -18.1, "r²SCAN-D4": -23.4, "LC-ωPBE-D3(BJ)": -24.2, "CCSD(T)": -22.3, "ωB97M-V in C-PCM": -10.0}, "energy_without_thermal_terms_by_ωB97M-V_kJ_per_mol": -4.2}, "other_saddles_or_held_points": {"about": "These are the structures' own B3LYP-D4 energies, with no thermal terms, above the reactants' complex. None is on the paths above.", "list": [{"between": ["the products' complex", "an intermediate with the bond whole, and a new group other than water on the metal"], "is_a_saddle": true, "energy_kJ_per_mol": 20.1, "changing_bonds_ang": ["O–Y 3.03"]}, {"between": ["the products' complex", "intermediate 1"], "is_a_saddle": true, "energy_kJ_per_mol": 21.7, "changing_bonds_ang": ["O–Y 3.33"]}, {"between": ["intermediate 1", "an intermediate with the bond whole, and a new group other than water on the metal"], "is_a_saddle": true, "energy_kJ_per_mol": 35.5, "changing_bonds_ang": ["O–H 1.15", "O–H 1.12", "O–H 1.34", "O–H 1.28"]}]}, "starts_in_the_search": 10647, "series": ["MCl₂(H₂O)–OM(OH)₂(H₂O), in which what changes is the element M", "YCl₂(H₂O)–OY(OH)₂(H₂O) with each etchant"], "structures_ang": {"the separate cluster": ["O -1.137 -1.425 -0.744", "Y -0.395 0.688 -1.357", "O -1.935 2.121 -1.059", "O 0.537 0.737 -3.258", "O 1.119 0.921 0.282", "Y 1.143 -0.282 2.115", "O -0.315 -1.766 1.666", "Cl 0.419 1.149 4.139", "Cl 3.425 -1.382 2.652", "H -0.900 -2.186 -1.298", "H -2.452 2.626 -1.700", "H 1.802 1.600 0.169", "H 0.339 1.222 -4.070", "H -0.853 -1.652 0.215", "H -0.796 -2.371 2.247"], "the reactants' complex": ["O 1.823 -1.004 -1.170", "Y -0.122 -0.330 -1.895", "O -0.600 -0.786 -3.940", "O 1.307 2.184 1.406", "O -1.089 0.729 -0.169", "Y -0.360 0.695 1.956", "O 0.621 1.801 -2.525", "Cl -2.217 2.494 2.506", "Cl 0.627 0.630 4.434", "F -0.766 -3.026 1.254", "F 1.602 3.263 -0.776", "O -1.837 -1.080 2.452", "O -1.181 -2.308 -1.140", "O 1.023 -1.096 1.320", "H 2.650 -0.543 -1.367", "H -1.370 -0.588 -4.487", "H 1.987 2.512 2.012", "H 1.443 2.649 0.490", "H 1.091 1.937 -3.361", "H 1.043 2.425 -1.830", "H -1.792 1.365 -0.365", "H -2.087 -1.284 3.366", "H -1.498 -1.938 2.035", "H -1.183 -3.087 -1.716", "H -1.034 -2.642 -0.197", "H 0.478 -1.927 1.309", "H 1.443 -1.045 0.400"], "saddle 1": ["O 1.203 -1.493 -3.508", "Y 0.587 -0.787 -1.591", "O 2.044 -0.929 0.038", "O -0.632 -2.745 -1.089", "O -1.169 0.091 -0.499", "Y -1.074 0.378 1.732", "O -1.364 2.690 1.232", "Cl -3.724 0.411 1.812", "Cl -0.883 0.927 4.337", "F -1.663 -2.526 1.184", "F 0.593 3.175 -0.332", "O 1.118 1.231 1.323", "O 0.958 1.474 -2.175", "O 0.386 -1.462 2.105", "H 0.839 -1.658 -4.386", "H 2.974 -1.187 -0.010", "H -0.220 -3.617 -1.174", "H -1.080 -2.710 -0.171", "H -0.680 2.990 0.556", "H -2.234 2.940 0.885", "H -2.052 -0.070 -0.860", "H 1.081 2.001 0.696", "H 1.641 0.518 0.861", "H 1.743 1.725 -2.684", "H 0.818 2.190 -1.473", "H -0.299 -2.126 1.790", "H 1.091 -1.433 1.402"], "intermediate 1": ["O -1.747 0.646 3.061", "Y -0.424 -0.070 1.596", "O 1.177 1.681 1.417", "O 1.343 -1.095 0.292", "O -1.273 0.821 -0.273", "Y -0.206 1.449 -2.176", "O -0.362 -0.894 -2.754", "Cl 1.112 1.484 -4.533", "Cl -2.679 1.760 -3.269", "F -0.080 3.545 -1.864", "F -0.165 -2.785 -1.061", "O 1.726 1.140 -1.048", "O -1.409 -2.147 1.040", "O 0.915 -1.095 3.321", "H -2.270 0.907 3.825", "H 0.847 2.583 1.549", "H 1.618 -0.353 -0.325", "H 0.924 -1.788 -0.279", "H 0.070 -1.190 -3.569", "H -0.300 -1.661 -2.103", "H -2.238 0.810 -0.349", "H 2.579 1.384 -1.432", "H 0.896 -0.760 4.231", "H -1.008 -2.481 0.171", "H -2.373 -2.180 0.939", "H 1.489 1.623 0.447", "H 1.839 -1.336 3.145"], "saddle 2": ["O 2.548 0.661 2.457", "Y 0.840 -0.196 1.475", "O 1.679 -2.067 0.610", "O -1.854 1.759 -3.014", "O 1.102 0.745 -0.562", "Y -0.203 0.153 -2.310", "O -0.793 1.565 1.525", "Cl -0.957 -1.394 -4.378", "Cl 1.426 1.602 -3.884", "F -1.228 2.546 -0.758", "F -1.872 -0.583 -1.159", "O -1.227 -1.451 1.170", "O 0.059 -0.670 3.728", "O 1.040 -1.788 -1.850", "H 2.856 0.721 3.369", "H 2.632 -2.217 0.694", "H -1.749 2.277 -2.150", "H -1.595 2.356 -3.733", "H -1.634 1.428 1.985", "H -1.016 1.964 0.619", "H 1.078 1.712 -0.502", "H -1.121 -2.414 1.145", "H -1.562 -1.188 0.266", "H -0.889 -0.813 3.881", "H 0.366 -0.119 4.465", "H 0.746 -2.633 -2.220", "H 1.326 -1.956 -0.869"], "intermediate 2": ["O -0.944 1.859 1.052", "Y 0.807 0.527 1.226", "O 1.882 2.055 -0.274", "O 2.971 -0.621 1.130", "O 0.508 -0.772 -0.618", "Y -0.617 -0.162 -2.484", "O -2.031 1.201 -1.152", "Cl 0.985 -1.659 -4.016", "Cl -2.084 0.683 -4.588", "F -1.992 -1.779 -2.023", "F 0.676 1.596 -2.496", "O -2.499 -2.075 0.536", "O -0.543 -1.206 2.138", "O 1.520 1.070 3.194", "H -0.896 2.819 1.153", "H 2.836 1.932 -0.392", "H 3.320 -0.884 0.264", "H 3.729 -0.269 1.623", "H -2.925 0.875 -0.973", "H -2.729 -3.006 0.672", "H 0.524 -1.728 -0.470", "H 1.472 1.932 -1.181", "H -2.305 -1.990 -0.436", "H -1.273 -1.553 1.549", "H -1.635 1.499 -0.244", "H -0.941 -1.058 3.009", "H 2.182 0.715 3.800"], "saddle 3": ["O -1.157 1.931 1.050", "Y 0.578 0.584 1.289", "O 1.764 1.926 -0.298", "O 2.525 -0.921 1.321", "O 0.341 -0.724 -0.765", "Y -0.926 0.143 -2.647", "O -2.316 1.211 -1.081", "Cl -2.648 -1.916 -2.264", "Cl 0.882 -1.241 -4.042", "F -1.956 0.874 -4.334", "F 0.342 1.876 -2.442", "O -0.693 -2.649 0.274", "O -0.686 -1.128 2.148", "O 1.476 1.425 3.044", "H -1.783 2.099 1.767", "H 1.259 1.983 -1.160", "H 2.442 -1.787 0.891", "H 2.957 -1.094 2.173", "H -3.124 0.734 -0.841", "H -0.124 -1.713 -0.345", "H 1.219 -0.961 -1.103", "H 1.968 2.838 -0.039", "H -1.562 -2.691 -0.165", "H -0.406 -1.548 2.973", "H -1.884 1.525 -0.187", "H -0.774 -1.996 1.250", "H 2.284 1.219 3.530"], "intermediate 3": ["O -1.105 2.012 1.105", "Y 0.513 0.533 1.440", "O 1.704 1.904 -0.174", "O 2.537 -0.854 1.386", "O 0.327 -0.762 -0.718", "Y -1.097 0.149 -2.567", "O -2.383 1.120 -0.875", "Cl -2.775 -1.944 -2.178", "Cl 0.678 -1.226 -4.005", "F -2.160 0.916 -4.202", "F 0.206 1.837 -2.293", "O -0.821 -2.880 0.269", "O -0.824 -1.078 2.137", "O 1.375 1.343 3.231", "H -0.897 2.947 0.972", "H 2.600 1.616 -0.408", "H 3.350 -0.516 1.793", "H 2.819 -1.314 0.580", "H -3.144 0.628 -0.533", "H -0.016 -1.669 -0.423", "H 1.210 -0.920 -1.094", "H 1.189 1.921 -1.027", "H -1.633 -2.788 -0.264", "H -0.975 -1.299 3.065", "H -1.884 1.521 -0.046", "H -0.939 -2.275 1.074", "H 2.142 1.079 3.755"], "saddle 4": ["O -1.020 1.827 1.052", "Y 0.744 0.343 1.427", "O 1.699 1.727 -0.298", "O 2.874 -0.786 1.448", "O 0.616 -1.110 -0.473", "Y -1.341 0.397 -2.644", "O -2.466 1.079 -0.877", "Cl -2.718 -1.926 -2.408", "Cl 0.863 -0.908 -3.587", "F -2.310 1.119 -4.342", "F -0.013 2.041 -2.211", "O -1.201 -2.950 0.289", "O -0.710 -1.140 2.138", "O 1.415 1.297 3.193", "H -0.803 2.760 0.909", "H 2.533 1.418 -0.682", "H 3.652 -0.395 1.877", "H 3.198 -1.216 0.641", "H -3.211 0.552 -0.557", "H 0.047 -1.913 -0.353", "H 0.977 -1.132 -1.382", "H 1.079 1.876 -1.067", "H -1.870 -2.627 -0.345", "H -1.181 -1.070 2.979", "H -1.645 1.541 0.267", "H -1.180 -2.295 1.051", "H 1.971 1.492 3.953"], "the products' complex": ["O 1.047 -3.051 1.518", "Y -0.371 -1.876 0.468", "O -0.025 -0.001 2.030", "O -2.027 -0.209 -0.236", "O 1.004 -0.850 -0.995", "Y 0.690 2.991 -0.818", "O 2.123 1.265 0.012", "Cl 1.498 4.607 1.116", "Cl -1.166 4.555 -1.881", "F -0.783 2.001 0.492", "F 2.196 3.540 -2.198", "O 0.070 1.200 -2.286", "O -2.105 -2.303 2.157", "O -1.362 -3.295 -0.837", "H 1.640 -3.538 2.096", "H -0.244 0.841 1.557", "H -1.663 0.695 -0.061", "H -2.226 -0.231 -1.185", "H 1.617 -1.401 -1.503", "H 1.787 0.372 -0.344", "H 3.057 1.329 -0.237", "H 0.408 0.327 -1.885", "H 0.424 1.244 -3.187", "H -2.152 -1.663 2.885", "H -3.014 -2.379 1.825", "H 0.900 0.090 2.304", "H -1.321 -4.260 -0.807"], "saddle 5": ["O -2.606 -2.269 1.614", "Y -1.061 -1.229 0.528", "O -1.648 0.887 1.579", "O -2.181 -0.412 -1.192", "O 0.723 -0.878 -0.824", "Y 1.458 2.139 -0.644", "O 2.854 0.226 -0.204", "Cl 0.311 4.587 -0.836", "Cl 2.335 1.917 -3.168", "F 3.189 3.183 -0.027", "F 0.814 1.832 1.424", "O -0.754 1.734 -1.493", "O 0.690 -0.750 2.170", "O -0.326 -3.487 0.118", "H -2.967 -3.151 1.765", "H -2.305 1.384 1.068", "H 0.946 0.190 2.011", "H -3.129 -0.241 -1.103", "H 0.631 -0.989 -1.780", "H 2.076 -0.410 -0.481", "H 3.580 0.084 -0.829", "H -1.361 0.918 -1.405", "H -1.319 2.520 -1.498", "H 1.500 -1.266 2.038", "H -0.906 -4.258 0.219", "H -0.823 1.433 1.559", "H 0.280 -3.693 -0.610"]}, "run_times": ["search by a learned potential (OrbMol-v2) plus a model of solvation (27 atoms): 592 s on 32 vCPUs (AMD EPYC).", "convergence of saddles, with the descents to their ends, by B3LYP-D4 in C-PCM water, in PySCF, 11 runs (27 atoms): 597 to 1,532 s each on 16 vCPUs (AMD EPYC, Intel Xeon).", "relaxation of the lowest candidates by B3LYP-D4 in C-PCM water, in PySCF, 7 runs (27 atoms): 257 to 1,340 s each on 16 vCPUs (AMD EPYC, Intel Xeon).", "search by a learned potential (OrbMol-v2) plus a model of solvation, 7 runs (12 to 27 atoms): 72 to 2,582 s each on 16 vCPUs (AMD EPYC, Intel Xeon).", "vibrations by B3LYP-D4 in C-PCM water, in PySCF, 12 runs (27 atoms): 836 to 1,776 s each on 32 vCPUs (AMD EPYC, Intel Xeon).", "def2-TZVPD single points in PySCF, in four functionals in SMD water, and in ωB97M-V also in C-PCM and a vacuum, 17 runs (27 atoms): 832 to 1,436 s each on 8 vCPUs (AMD EPYC, Intel Xeon).", "relaxation of the lowest candidates by B3LYP-D4 in C-PCM water, in PySCF, 2 runs (15 atoms): 602 to 642 s each on 8 vCPUs (AMD EPYC).", "vibrations by B3LYP-D4 in C-PCM water, in PySCF, 2 runs (15 atoms): 355 to 391 s each on 16 vCPUs (AMD EPYC, Intel Xeon).", "def2-TZVPD single points in PySCF, in four functionals in SMD water, and in ωB97M-V also in C-PCM and a vacuum, 7 runs (2 to 15 atoms): 11 to 503 s each on 4 vCPUs (AMD EPYC, Intel Xeon).", "relaxation of the lowest candidates by B3LYP-D4 in C-PCM water, in PySCF, 7 runs (2 to 12 atoms): 12 to 149 s each on 4 vCPUs (AMD EPYC, Intel Xeon).", "vibrations by B3LYP-D4 in C-PCM water, in PySCF, 6 runs (2 to 12 atoms): 7 to 194 s each on 4 vCPUs (AMD EPYC, Intel Xeon).", "search by a learned potential (OrbMol-v2) plus a model of solvation, 3 runs (2 to 10 atoms): 11 to 288 s each on 4 vCPUs (AMD EPYC, Intel Xeon)."]}